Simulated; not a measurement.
{"material": "amorphous Ti₃₅Te₆₅ oxide", "family": "optical oxide films and glasses", "design": {"base": "Te", "second": "Ti", "second_percent": 35, "third": null, "third_percent": 0, "fourth": null, "fourth_percent": 0}, "nominal_atomic_percent": {"O": 66.67, "Te": 21.67, "Ti": 11.67}, "method": "The learned potential PET-MAD-S 1.6 cooled 6 melts of about 102 atoms (starting temperature 3000 to 3800 K) at 65 to 84 K/ps, with its pressure corrected to DFT's, to 45% of their starting temperature, and then to 300 K in a few ps. r²SCAN+rVV10 then relaxed each glass's atoms and volume at 0 K. Springs kept the hot anions from pairing. So fast a quench leaves more disorder than a real glass has, and the composition may really crystallise or unmix. VASP then calculated the cells in r²SCAN+rVV10 at one k-point, without spin. A cell counts as relaxed if no force is over 0.15 eV/Å. A learned potential proposes how the ions follow a strain or a field, and directions in which it slides are pinned. That can leave one cell's modulus a fifth too high. The moduli are Voigt's averages, an upper bound. Neighbours are counted within 1.32 times the cation's usual distance to its three nearest anions, and their means are over the cations. The mean bond length averages each kind of bond's median. The formation energy is from the elements' crystals and molecules, whose runs had their own cutoff and k-meshes, with no correction. The electrons' responses are plain r²SCAN's. The spectrum is of independent electrons on a finer mesh, with the empty bands raised by HSE06's shift. Tauc's line is fitted where α is 30,000 to 200,000 per cm, and no gap is given where it ends well below the cells' lowest transitions. The index is at 633 nm, from ε∞ in a finite field, with that spectrum's dispersion.", "check_against_measurements": {"summary": "Against measurements on dense films and bulk glasses of oxides and oxynitrides, this method's mean error, and its root-mean-square error in a change, were: density 1% low and 5% (45 cases); Young's modulus 18% low and 21% (29 cases); index 1% high and 3% (34 cases); dielectric constant κ 3% low and 37% (76 cases); Tauc gap 13% low and 23% (31 cases, and 1 with no value). Over amorphous materials of all sorts, they were 1% high and 2% for 50 bond lengths, and 1% high and 13% for 53 coordination numbers. No formation energy or thermal conductivity was compared.", "properties": {"density": {"bar": "met", "least_change_taken_as_resolved": "12%"}, "Young's modulus": {"bar": "missed, with an error in a change of 21% (23% among films), against a bar of 11% and 64% for predicting no change", "least_change_taken_as_resolved": "26%"}, "refractive index": {"bar": "missed, with an error in a change of 4.1% among films, against a bar of 3.5% and 19% for predicting no change", "least_change_taken_as_resolved": "7%"}, "dielectric constant κ": {"bar": "missed, with an error in a change of 37% (45% among films), against a bar of 15% and 90% for predicting no change", "least_change_taken_as_resolved": "57%"}, "Tauc gap": {"bar": "missed, with an error in a change of 23%, against a bar of 9% and 39% for predicting no change", "least_change_taken_as_resolved": "26%"}, "mean bond length": {"bar": "missed, with an error in a change of 2.7% among films, against a bar of 2% and 22% for predicting no change", "least_change_taken_as_resolved": "4%"}, "mean coordination number": {"bar": "missed, with an error in a change of 13% (15% among films), against a bar of 10% and 69% for predicting no change", "least_change_taken_as_resolved": "17%"}}}, "density_g_per_cm3": {"mean": 5.003, "standard_error": 0.034, "cells": 6}, "youngs_modulus_gpa": {"mean": 57.118, "standard_error": 3.203, "cells": 5}, "refractive_index": {"mean": 2.259, "standard_error": 0.017, "cells": 4}, "static_dielectric_constant": {"mean": 27.756, "standard_error": 2.814, "cells": 4}, "tauc_gap_ev": {"mean": 3.593, "standard_error": 0.052, "cells": 4}, "mean_coordination": {"mean": 4.547, "standard_error": 0.027, "cells": 6}, "mean_bond_length_angstrom": {"mean": 1.936, "standard_error": 0.003, "cells": 6}, "formation_energy_ev_per_atom": {"mean": -1.861, "standard_error": 0.004, "cells": 6}, "reuss_lower_bound_on_youngs_modulus_gpa": 48.544, "neighbours": {"O": {"Te": {"number": 1.303, "median_distance_angstrom": 1.939}, "Ti": {"number": 0.97, "median_distance_angstrom": 1.932}}, "Te": {"O": {"number": 4.008, "median_distance_angstrom": 1.939}}, "Ti": {"O": {"number": 5.549, "median_distance_angstrom": 1.932}}}, "spectrum": {"note": "Near and below the gap it includes the defect states that so fast a quench leaves.", "photon_energy_ev": [2.6, 3.1, 3.6, 4.1, 4.6, 5.1, 5.6, 6.1, 6.6], "epsilon_2": [0.0, 0.0, 0.055, 0.823, 2.629, 4.225, 5.255, 5.834, 5.947]}, "notes_on_the_results": {"remarks": ["Cell 3 gave no elastic constants. They came out unstable, which this method's noise can cause.", "HSE06's highest filled and lowest empty levels at Γ, which may be a defect's, lie 3.90, 3.78, 3.51, 3.86 eV apart in the cells. It puts the six levels on each side of the gap 1.02 eV further apart, on average, than r²SCAN does.", "Tauc's line is fitted to the cells' mean r²SCAN spectrum of independent electrons, raised by that much, where α is 30,000 to 200,000 cm⁻¹. α first reaches 10,000 cm⁻¹ at 3.80 eV and 100,000 cm⁻¹ at 4.30 eV.", "The cells' own indices are 2.212, 2.277, 2.289, 2.258, and those cells' mean density is 5.026 g/cm³."]}, "run_times": ["melt and quench on the learned potential PET-MAD-S 1.6 (with VASP's single points, to correct its pressure), 6 runs (99 to 102 atoms): 7,966 to 10,055 s each on 4 vCPUs (AMD EPYC).", "r²SCAN+rVV10 relaxation in VASP, 6 runs (99 to 102 atoms): 370 to 1,433 s each on 16 vCPUs (AMD EPYC, Intel Xeon).", "r²SCAN response to a field in VASP, 4 runs (99 to 102 atoms): 951 to 2,099 s each on 16 vCPUs (AMD EPYC, Intel Xeon).", "r²SCAN+rVV10 force constants in VASP, 4 runs (99 to 102 atoms): 541 to 731 s each on 16 vCPUs (AMD EPYC, Intel Xeon).", "r²SCAN+rVV10 elastic constants in VASP, 5 runs (99 to 102 atoms): 797 to 1,343 s each on 16 vCPUs (AMD EPYC, Intel Xeon).", "HSE06 levels in VASP, 4 runs (99 to 102 atoms): 239 to 387 s each on 16 vCPUs (AMD EPYC, Intel Xeon).", "r²SCAN optical spectrum in VASP, 4 runs (99 to 102 atoms): 580 to 904 s each on 16 vCPUs (AMD EPYC, Intel Xeon).", "r²SCAN+rVV10 elastic constants in VASP, with no result: 877 s on 16 vCPUs (AMD EPYC)."]}